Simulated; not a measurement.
{"formula": "Y3BC3", "space_group": "P4/mmm", "property": "plasma frequency and Fermi velocity", "method": {"name": "r²SCAN", "program": "The DFT code and BoltzTraP2 26.3.1", "known_error": "In our tests on 28 metals, its plasma frequencies missed the measured ones by 13% in the median and were mostly too high, most of all in the magnets Fe and FeSn, at 1.7 and 2.6 times the measured."}, "notes": ["BoltzTraP2 interpolated the bands from 455 irreducible k-points. The sums over the Fermi surface are at 300 K, without spin–orbit coupling. The plasma frequency is Drude's, unscreened. All electrons are taken to have one mean free path λ, which isn't calculated. Correlations that make electrons heavier are left out."], "structure": {"cell": {"a": 3.629, "c": 8.112}, "sites": [["Y", "1a", 0, 0, 0], ["Y", "2h", 0.5, 0.5, 0.2892], ["B", "1b", 0, 0, 0.5], ["C", "1c", 0.5, 0.5, 0], ["C", "2g", 0, 0, 0.3197]], "relaxed_in": "r²SCAN", "starting_structure": "a calculated one, made by putting other elements into a structure from the Materials Project or the Crystallography Open Database and relaxing it with the learned potential PET-OMat"}, "values": {"plasma_frequency_eV": 1.99, "rms_fermi_velocity_1e5_m_per_s": 3.85, "resistivity_times_mean_free_path_1e-16_ohm_m2": 50.6, "lowest_plasma_frequency_eV": 1.9, "highest_plasma_frequency_eV": 2.16, "resistivity_times_mean_free_path_along_best_axis_1e-16_ohm_m2": 42.3, "resistivity_times_mean_free_path_along_worst_axis_1e-16_ohm_m2": 56.2}, "ground_state": {"method": "r²SCAN", "program": "dft", "energy_above_hull_meV_per_atom": 10, "magnetic_order": "none"}, "notes_on_the_results": {"notes": ["The plasma frequency is 1.90 eV in the ab plane and 2.16 along c, with a root mean square of 1.99. On their own k-mesh, these sums have 0.16 states per eV and atom at the Fermi level.", "The resistivity times λ is 56.2 × 10⁻¹⁶ Ω m² in the ab plane and 42.3 along c, with a harmonic mean of 50.6.", "The remaining notes are on the crystal's structure and ground state.", "The crystal lies 10 meV per atom above another structure of this formula, one built by analogy with a form of Lu₃BC₃, in space group Cmcm."]}, "run_times": {"this_property": ["r²SCAN single point with band energies, 2 runs (7 atoms, 432 k-points): 9 s (bands at 75 k-points) and 11 s (bands at 192 k-points) on 4 vCPUs (AMD EPYC).", "r²SCAN single point with band energies, 3 runs (7 atoms, 432 k-points): from 4 s to 8 s (both of those: bands at 320 k-points) on 16 vCPUs (AMD EPYC), summing to 19 s.", "BoltzTraP2, band interpolation and Boltzmann transport, 3 runs (7 atoms, 6 bands): from 5 s (75 irreducible k-points) to 6 s (455 irreducible k-points) on 4 vCPUs (AMD EPYC), summing to 16 s.", "Together these used 7.5 vCPU-minutes."]}}